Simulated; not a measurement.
{"formula": "Co2Pd", "space_group": "Fd-3m", "property": "electric field gradients and quadrupole couplings", "method": {"name": "r²SCAN", "program": "dft", "known_error": "In our tests on 74 crystals, none a known magnet or with a U, 83 quadrupole couplings lay typically 10% from the measured ones, but small ones can be far off, and in four salts with nearly degenerate d orbitals Fe's Mössbauer splittings were mostly 1.6 to 3 times too large."}, "notes": ["The gradients are for atoms at rest. Vzz is the tensor's principal value of largest size. A coupling is the size of eQVzz/h, for the isotope's tabulated quadrupole moment Q (Stone, IAEA, INDC(NDS)-0833, 2021).", "The gradients are those of the magnetic state, whose order, uneven filling of the orbitals or slight distortion can give a site a gradient or an asymmetry that the structure's symmetry forbids. Where it makes a site's atoms differ, the largest is given. An NQR line leaves out the hyperfine field of that order, which would split it.", "The remaining notes are on the crystal's structure and ground state.", "r²SCAN puts the magnetic metals Cr, Fe and Co too low in energy beside many of their compounds, so one that has been made can seem unstable, most of all where that element is among its competing phases.", "r²SCAN can give a metal moments that are too large, or that the real one lacks, and can choose the wrong order."], "structure": {"origin_choice": 2, "cell": {"a": 6.68}, "sites": [["Co", "16c", 0, 0, 0], ["Pd", "8b", 0.375, 0.375, 0.375]], "relaxed_in": "r²SCAN", "starting_structure": "a calculated one from the Open Quantum Materials Database"}, "values": {"sites": {"Co": {"Vzz_1e21_V_per_m2": -5.94, "asymmetry": 0.0, "Vzz_axis": "along ⟨111⟩", "isotope": "59Co", "quadrupole_coupling_size_MHz": 60.3, "highest_NQR_line_MHz": 12.9}, "Pd": {"Vzz_1e21_V_per_m2": 0.0}}}, "ground_state": {"method": "r²SCAN", "program": "dft", "energy_above_hull_meV_per_atom": 32, "magnetic_order": "ferromagnetic"}, "notes_on_the_results": {"notes": ["Among the atoms of Co, Vzz lies along 4 different directions.", "By Löwdin's projections, Co's d orbitals hold 7.70 electrons, and dxy + dx²−y² − (dxz + dyz)/2 − dz² is −0.09, with z along the axis of Vzz. These counts move charge from anions to cations, so they compare only between sites with like neighbours, and to about 0.03 electron. A positive imbalance makes Vzz more positive, but uneven p orbitals, which aren't counted, often outweigh it."]}, "run_times": {"this_property": ["r²SCAN single point with electric field gradients, 2 runs (6 atoms, spin-polarised): 47 s (14×14×14 k-mesh) and 69 s (17×17×17 k-mesh) on 4 vCPUs (AMD EPYC).", "r²SCAN single point (6 atoms, 11×11×11 k-mesh, spin-polarised): 30 s on 4 vCPUs (AMD EPYC).", "Together these used 9.7 vCPU-minutes."]}}